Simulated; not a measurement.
{"formula": "Cs2NaBiCl6", "space_group": "Fm-3m", "property": "the gap and the moments in HISS, a hybrid with two range separations", "method": {"name": "a middle-range hybrid, starting from the crystal as relaxed in r²SCAN+rVV10", "program": "dft", "run_in": "HISS", "in_general": "HISS has exact exchange only at middle range (Lucero et al., 2012). Spin–orbit coupling and zero-point motion are left out. Allowing for those, in our tests it usually beat HSE06 in main-group semiconductors above 1.5 eV (tetrahedral ones mostly within 0.3), copper and silver halides, and wide-gap ionic crystals, though there it stays too narrow. Narrower gaps were too wide, and transition-metal oxides' by up to 3 eV. The DFT code gives the levels and the moments, and our own scripts find the band edges among them.", "caveats": ["Spin–orbit coupling, which is left out, may narrow this gap. In our tests on 266 insulators with bismuth, pooled over methods from PBE and r²SCAN to hybrids and G₀W₀, it took 0.45 eV off the gap in the median, and up to 1.7.", "The authors of HISS fitted its three parameters partly to the band gaps of a small set of solids, and this crystal may have been among them."]}, "notes": ["The DFT code calculated the crystal as relaxed in r²SCAN+rVV10, with no atom moved, in HISS, which has exact exchange only at middle range, on PBE: at most 36%, where two electrons are 0.8 Å apart, and none where they meet or are far apart."], "structure": {"cell": {"a": 10.767}, "sites": [["Cs", "8c", 0.25, 0.25, 0.25], ["Na", "4a", 0, 0, 0], ["Bi", "4b", 0.5, 0.5, 0.5], ["Cl", "24e", 0.2502, 0, 0]], "relaxed_in": "r²SCAN+rVV10", "starting_structure": "a measured one from the Crystallography Open Database"}, "values": {"band_gap_by_HISS_in_eV": 5.11, "excess_of_the_least_direct_gap_over_the_band_gap_by_HISS_in_eV": 0.19}, "notes_on_the_results": {"notes": ["Band gap (HISS): 5.11 eV, indirect, from W to L. The least direct gap is 5.30 eV, at L. Spin–orbit coupling, which is left out, may narrow this gap. In our tests on 266 insulators with bismuth, pooled over methods from PBE and r²SCAN to hybrids and G₀W₀, it took 0.45 eV off the gap in the median, and up to 1.7. r²SCAN+rVV10's own gap is 4.18 eV, and its least direct gap is 4.35 eV."]}, "run_times": {"this_calculation": ["HISS single point with band energies (10 atoms, 16 k-points, bands at 2 k-points): 28 s on 16 vCPUs (Intel Xeon)."]}}